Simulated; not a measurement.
{"formula": "PdSbS", "space_group": "Pca2_1", "property": "plasma frequency and Fermi velocity", "method": {"name": "r²SCAN", "program": "The DFT code and BoltzTraP2 26.3.1", "known_error": "In our tests on 28 metals, its plasma frequencies missed the measured ones by 13% in the median and were mostly too high, most of all in the magnets Fe and FeSn, at 1.7 and 2.6 times the measured."}, "notes": ["BoltzTraP2 interpolated the bands from 396 irreducible k-points. The sums over the Fermi surface are at 300 K, without spin–orbit coupling. The plasma frequency is Drude's, unscreened. All electrons are taken to have one mean free path λ, which isn't calculated. Correlations that make electrons heavier are left out."], "structure": {"cell": {"a": 6.234, "b": 6.195, "c": 6.315}, "sites": [["Pd", "4a", 0.0062, 0.2372, 0], ["Sb", "4a", 0.1146, 0.6359, 0.117], ["S", "4a", 0.1165, 0.1329, 0.3912]], "relaxed_in": "r²SCAN", "starting_structure": "a calculated one from the Alexandria database"}, "values": {"plasma_frequency_eV": 3.02, "rms_fermi_velocity_1e5_m_per_s": 3.61, "resistivity_times_mean_free_path_1e-16_ohm_m2": 22.3, "lowest_plasma_frequency_eV": 2.64, "highest_plasma_frequency_eV": 3.53, "resistivity_times_mean_free_path_along_best_axis_1e-16_ohm_m2": 16.9, "resistivity_times_mean_free_path_along_worst_axis_1e-16_ohm_m2": 26.9}, "ground_state": {"method": "r²SCAN", "program": "dft", "energy_above_hull_meV_per_atom": 29, "magnetic_order": "none"}, "notes_on_the_results": {"notes": ["The plasma frequency is 3.53 eV along c, 2.83 along a and 2.64 along b, with a root mean square of 3.02. On their own k-mesh, these sums have 0.55 states per eV and atom at the Fermi level.", "The resistivity times λ is 16.9 × 10⁻¹⁶ Ω m² along c, 26.2 along b and 26.9 along a, with a harmonic mean of 22.3.", "The remaining notes are on the crystal's structure and ground state.", "The crystal lies 29 meV per atom above another structure of this formula, one from the Materials Project in space group P2_13."]}, "run_times": {"this_property": ["r²SCAN single point with band energies, 5 runs (12 atoms, 200 k-points): from 9 s (bands at 72 k-points) to 54 s (bands at 396 k-points) on 16 vCPUs, summing to 1.9 min.", "BoltzTraP2, band interpolation and Boltzmann transport, 3 runs (12 atoms, 4 bands): from 3 s (72 irreducible k-points) to 4 s (396 irreducible k-points) on 4 vCPUs (AMD EPYC), summing to 10 s.", "Together these used 30 vCPU-minutes."]}}